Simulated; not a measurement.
{"formula": "Sc2Te3", "space_group": "R-3", "property": "lattice thermal conductivity", "of": {"temperature_K": 300}, "method": {"name": "the phonons' Boltzmann equation with three-phonon, four-phonon and isotope scattering, and wave-like tunnelling between branches, on forces from r²SCAN+rVV10", "program": "The DFT code, phono3py 4.13 and FourPhonon 1.3, with our own scripts for the force constants", "known_error": "In our test of r²SCAN near 300 K on 44 crystals that are bonded in three dimensions, it lay typically 13% above single crystals' measured values and 50% above polycrystals', and one in ten was off by a factor of 2."}, "notes": ["The conductivity is a mean over directions, for the perfect lattice as it is at 0 K, whether or not that survives to this temperature.", "The force constants were fitted to the forces in 142 randomly displaced supercells, with Born charges found by perturbation theory with r²SCAN.", "The strongest bonds set the cubic forces' share, which says little of a loosely held atom.", "The carriers' medians are weighted by the heat that each mode carries, and that of the free path needn't be the product of the other two. These medians follow whichever modes still carry the heat, so more scattering can raise them.", "Branches are counted from the lowest at each wavevector.", "The phonons' mesh has 1,089 wavevectors, and a listed mode's share of the heat is that of all its equivalent wavevectors together. The modes nearest Γ also stand for the longer waves that the mesh misses, so their shares, and those of the lowest frequencies, depend on the mesh.", "Tunnelling between branches is in the conductivity, and is left out of the shares of the heat and of the medians.", "An element's sites are numbered in the order in which the structure lists them.", "Wavevectors q are in the reciprocal axes of the conventional cell.", "The values leave out spin–orbit coupling.", "The remaining notes are on the crystal's structure and ground state.", "The ground state's two gaps alone don't show whether spin–orbit coupling has inverted the bands.", "Without spin–orbit coupling, a narrow gap in r²SCAN+rVV10 of a compound of Sb, Te, Hg or Tl can be too wide as well as too narrow.", "With spin–orbit coupling a gap in r²SCAN+rVV10 is usually too narrow, unless the bands are inverted, so it needn't be nearer the real one than the gap without."], "values": {"conductivity_W_per_m_K": 3.5, "conductivity_by_axis_W_per_m_K": {"a": 3.7, "b": 3.7, "c": 3.0}, "isotopically_pure_conductivity_W_per_m_K": 3.5, "conductivity_in_100_nm_grains_W_per_m_K": 2.2, "conductivity_by_axis_within_one_100_nm_grain_W_per_m_K": {"a": 2.4, "b": 2.4, "c": 1.8}, "frequency_below_which_heat_is_carried_in_100_nm_grains_cm-1": {"50%": 47, "90%": 104}, "percent_of_heat_by_the_lowest_three_branches_in_100_nm_grains": 71, "lattice_thermal_diffusivity_mm2_per_s": 2.6, "isochoric_heat_capacity_MJ_per_m3_K": 1.33, "heat_carriers": {"median_free_path_nm": 49, "median_speed_km_per_s": 1.9, "median_lifetime_ps": 25, "percent_of_heat_capacity_that_carries_half_the_heat": 1.3}, "frequency_below_which_heat_is_carried_cm-1": {"50%": 39, "90%": 80}, "percent_of_heat_by_frequency_cm-1": {"0 to 20": 18, "20 to 40": 33, "40 to 60": 29, "60 to 80": 10, "80 to 100": 3, "100 to 120": 2, "over 120": 4}, "percent_of_heat_by_branch": {"1": 29, "2": 21, "3": 31, "4": 3, "5": 2, "6": 2, "7 to 30": 12}, "modes_that_carry_the_most_heat": [{"branch": 3, "at": "q = (1/11, 0, 0)", "equivalent_wavevectors": 6, "frequency_cm-1": 19, "speed_km_per_s": 3.7, "lifetime_ps": 130, "percent_of_heat": 6.7}, {"branch": 3, "at": "q = (0, 0, 1/3)", "equivalent_wavevectors": 2, "frequency_cm-1": 20, "speed_km_per_s": 3.6, "lifetime_ps": 120, "percent_of_heat": 2.5}, {"branch": 1, "at": "q = (1/11, 0, 1/3)", "equivalent_wavevectors": 6, "frequency_cm-1": 16, "speed_km_per_s": 2.1, "lifetime_ps": 150, "percent_of_heat": 2.4}, {"branch": 1, "at": "q = (1/11, 0, 0)", "equivalent_wavevectors": 6, "frequency_cm-1": 11, "speed_km_per_s": 2.2, "lifetime_ps": 120, "percent_of_heat": 2.2}, {"branch": 3, "at": "q = (1/11, 1/11, 0)", "equivalent_wavevectors": 6, "frequency_cm-1": 32, "speed_km_per_s": 3.6, "lifetime_ps": 55, "percent_of_heat": 2.1}, {"branch": 1, "at": "q = (0, 1/11, 1/3)", "equivalent_wavevectors": 6, "frequency_cm-1": 16, "speed_km_per_s": 2.1, "lifetime_ps": 130, "percent_of_heat": 2.1}, {"branch": 3, "at": "q = (2/11, 0, 0)", "equivalent_wavevectors": 6, "frequency_cm-1": 36, "speed_km_per_s": 3.4, "lifetime_ps": 46, "percent_of_heat": 1.5}, {"branch": 3, "at": "q = (1/11, 0, 1/3)", "equivalent_wavevectors": 6, "frequency_cm-1": 28, "speed_km_per_s": 3.6, "lifetime_ps": 32, "percent_of_heat": 1.5}], "heat_capacity_weighted_anharmonic_linewidth_percent_of_frequency": 1.6, "cubic_forces_at_classical_thermal_displacements_percent_of_harmonic": 19, "four_phonon_percent_of_heat_carrying_phonons_scattering": 5, "tunnelling_percent_of_conductivity": 4}, "structure": {"cell": {"a": 7.14, "c": 20.356}, "sites": [["Sc", "3a", 0, 0, 0], ["Sc", "3b", 0, 0, 0.5], ["Sc", "6c", 0, 0, 0.1719], ["Te", "18f", -0.0012, 0.3382, 0.2501]], "relaxed_in": "r²SCAN+rVV10", "starting_structure": "a calculated one from the Open Quantum Materials Database"}, "ground_state": {"method": "r²SCAN+rVV10", "program": "dft", "energy_above_hull_meV_per_atom": 0, "magnetic_order": "none"}, "notes_on_the_results": {"notes": ["The conductivity would be 5% higher without four-phonon scattering, and 1% lower in the relaxation-time approximation.", "Our own correction for the longest sound waves, which phono3py's mesh samples poorly, gives 10% of the conductivity.", "The grains' walls are taken to scatter every phonon. The conductivity in grains includes 0.13 W/(m K) of tunnelling, which was calculated again with the walls' scattering added to the modes' widths. The values by axis within one grain include tunnelling.", "Tunnelling isn't calculated again for the mean values without four-phonon scattering and with one isotope of each element, but is held at 0.13 W/(m K).", "By the fitted force constants, the lowest optical mode at Γ is 76 cm⁻¹, moving the atoms mostly perpendicular to c, with 85% of its kinetic energy on Te and 15% on Sc (11% on Sc2); and the lowest mode of the waves that double the cell, at q = (0, 0, 3/2), is 40 cm⁻¹, moving the atoms mostly perpendicular to c, with 84% of its kinetic energy on Te and 16% on Sc (12% on Sc3). A mode can be low because its atoms are heavy, so these shares needn't show which atom is held most loosely.", "A separate calculation of its harmonic spectrum, by frozen waves, found no imaginary mode at its own wavevectors."]}, "run_times": {"this_property": ["Drawing of randomly displaced supercells: 1 s on 4 vCPUs (AMD EPYC).", "r²SCAN+rVV10 single point, 130 runs: from 8 s (30 atoms, 2×2×2 k-mesh) to 30 s (50 atoms, 12 k-points) on 16 vCPUs (AMD EPYC), summing to 32 min.", "r²SCAN+rVV10 single point, 16 runs (30 atoms, 6 k-points): 17 to 24 s each on 4 vCPUs (AMD EPYC), summing to 5.7 min.", "r²SCAN DFPT permittivity and Born charges with their ground state (10 atoms, 162 k-points, further k-points of its own for the field's response): 70 s on 16 vCPUs (AMD EPYC).", "phono3py and FourPhonon, phonon Boltzmann transport with three-phonon scattering and randomly sampled four-phonon processes, after a fit of force constants to given forces (10 atoms, 1,089 three-phonon q-points): 5.2 min on 16 vCPUs (AMD EPYC).", "Together these used 11 vCPU-hours."]}}